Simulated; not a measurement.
{"formula": "Ba2FeSbS5", "space_group": "Pnma", "property": "electric field gradients and quadrupole couplings", "method": {"name": "r²SCAN+rVV10", "program": "dft", "known_error": "In our tests on 74 crystals, none a known magnet or with a U, 83 quadrupole couplings lay typically 10% from the measured ones, but small ones can be far off, and in four salts with nearly degenerate d orbitals Fe's Mössbauer splittings were mostly 1.6 to 3 times too large."}, "notes": ["The gradients are for atoms at rest. Vzz is the tensor's principal value of largest size. A coupling is the size of eQVzz/h, for the isotope's tabulated quadrupole moment Q (Stone, IAEA, INDC(NDS)-0833, 2021). A site's number counts its element's sites in the structure's order.", "Spin–orbit coupling is left out, which can move the gradients at and beside Sb. In our tests it moved some heavy elements' by next to nothing, and Bi's in Bi₂Se₃ by over half.", "The gradients are those of the magnetic state, whose order, uneven filling of the orbitals or slight distortion can give a site a gradient or an asymmetry that the structure's symmetry forbids. Where it makes a site's atoms differ, the largest is given. An NQR line leaves out the hyperfine field of that order, which would split it.", "The remaining notes are on the crystal's structure and ground state.", "Without a U, the gap in r²SCAN+rVV10 of a compound with moments on an open d shell can be several times too narrow.", "r²SCAN+rVV10 can choose the wrong magnetic order, or give one to a crystal that really has none."], "caution": "Some of these results are doubtful; see the notes after them.", "structure": {"cell": {"a": 12.097, "b": 8.847, "c": 8.906}, "sites": [["Ba", "8d", 0.1768, 0.0075, 0.12], ["Fe", "4c", 0.4051, 0.25, 0.3282], ["Sb", "4c", 0.4781, 0.25, 0.9792], ["S", "4c", 0.0063, 0.25, 0.9665], ["S", "4c", 0.2256, 0.25, 0.3841], ["S", "4c", 0.2893, 0.25, 0.8815], ["S", "8d", 0.0543, 0.5489, 0.678]], "relaxed_in": "r²SCAN+rVV10", "starting_structure": "a measured one from the Crystallography Open Database"}, "values": {"sites": {"Ba": {"Vzz_1e21_V_per_m2": -2.04, "asymmetry": 0.82, "isotope": "137Ba", "quadrupole_coupling_size_MHz": 11.6, "highest_NQR_line_MHz": 6.44}, "Fe": {"Vzz_1e21_V_per_m2": 3.63, "asymmetry": 0.84}, "Sb": {"Vzz_1e21_V_per_m2": -21.6, "asymmetry": 0.35, "Vzz_axis": "at 33° to its shortest bond (to S)", "isotope": "121Sb", "quadrupole_coupling_size_MHz": 283, "highest_NQR_line_MHz": 83.1}, "S1": {"Vzz_1e21_V_per_m2": 1.23, "asymmetry": 0.69, "isotope": "33S", "quadrupole_coupling_size_MHz": 2.07, "highest_NQR_line_MHz": 1.11}, "S2": {"Vzz_1e21_V_per_m2": 2.78, "asymmetry": 0.18, "isotope": "33S", "quadrupole_coupling_size_MHz": 4.66, "highest_NQR_line_MHz": 2.34}, "S3": {"Vzz_1e21_V_per_m2": 12.1, "asymmetry": 0.03, "isotope": "33S", "quadrupole_coupling_size_MHz": 20.3, "highest_NQR_line_MHz": 10.1}, "S4": {"Vzz_1e21_V_per_m2": 9.35, "asymmetry": 0.8, "isotope": "33S", "quadrupole_coupling_size_MHz": 15.7, "highest_NQR_line_MHz": 8.65}}}, "ground_state": {"method": "r²SCAN+rVV10", "program": "dft", "energy_above_hull_meV_per_atom": 0, "magnetic_order": "antiferromagnetic"}, "notes_on_the_results": {"notes": ["By Löwdin's projections, Sb's p orbital along the axis of Vzz holds 0.91 electrons, and the two across it 0.73 each on average. These counts move charge from anions to cations, so they compare only between sites with like neighbours, and to about 0.03 electron. In our tests an imbalance of under 0.2 electron followed the gradient poorly.", "Where the asymmetry is near 1, Vzz's sign and axis say little."]}, "run_times": {"this_property": ["r²SCAN+rVV10 single point with electric field gradients (72 atoms, 24 k-points, spin-polarised): 6.4 min on 16 vCPUs (AMD EPYC).", "r²SCAN+rVV10 single point (72 atoms, 24 k-points, spin-polarised): 5.2 min on 16 vCPUs (AMD EPYC).", "Together these used 3.1 vCPU-hours."]}}